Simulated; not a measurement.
{"formula": "CoAs2O6", "space_group": "P-31m", "property": "surface energy and band edges", "of": {"face": "(1 0 -1 1)", "termination": "half a plane of Co, with O at 0.27 Å beneath it as cut"}, "method": {"name": "r²SCAN+U (U = 2.3 eV on Co) on a slab, with HSE06 for the band edges that are marked so", "program": "dft", "known_error": "Magnets with a gap are untested, and on ten faces of other crystals ionisation energies were on average 0.8 eV too low in r²SCAN and 0.4 eV off in HSE06, and up to 1.7 and 1.1 too low. No slab in those tests had a U."}, "notes": ["The slab was started in the crystal's magnetic order, and no other was tried at the face.", "The band edges are the crystal's own, and leave out the face's states in the gap.", "The moments are sizes, for each element's outermost atoms, however deep those lie. Each is within a sphere whose radius is about 0.4 of its atom's shortest bond, so a change in that bond at the face changes the value by that alone.", "The cut leaves half of one plane on each side, and a face that ends in a whole plane can have very different values.", "The cut breaks 13.6 As–O (1.83 Å) and 10.2 Co–O (2.14 Å) bonds per nm², for the two new faces together.", "The slab is bare and stoichiometric. A learned potential (PET-OMat) chose its cut and starting positions, from which r²SCAN+U relaxed it, with its middle held. A reconstruction may have been missed.", "The remaining notes are on the crystal's structure and ground state.", "In our tests on oxides, the gap in r²SCAN with a U missed measured ones by 0.5 eV on average, and was about as often too wide as too narrow.", "r²SCAN+U can choose the wrong magnetic order, or give one to a crystal that really has none."], "caution": "Some of these results are doubtful; see the notes after them.", "values": {"surface_energy_J_per_m2": 1.13, "ionisation_energy_eV": 8.32, "electron_affinity_eV": 5.16, "ionisation_energy_hse06_eV": 8.88, "electron_affinity_hse06_eV": 4.81, "gap_at_face_eV": 2.77, "filled_surface_states_above_valence_top_eV": 0.39, "tensile_surface_stress_averaged_over_directions_N_per_m": -0.9, "outer_atoms_move_out_from_slab_middle_A": {"Co": -0.6}, "moment_within_spheres_of_topmost_atoms_μB": {"Co": 2.49}, "their_moment_within_spheres_in_the_crystal_μB": {"Co": 2.67}}, "structure": {"cell": {"a": 4.789, "c": 4.503}, "sites": [["Co", "1a", 0, 0, 0], ["As", "2d", "1/3", "2/3", 0.5], ["O", "6k", 0.3638, 0, 0.276]], "relaxed_in": "r²SCAN+U (U = 2.3 eV on Co)", "starting_structure": "a calculated one from the Materials Project", "slab": {"atoms": 108, "thickness_A": 18.3, "surface_cell": {"a": 4.79, "b": 12.24, "gamma": 90.0}}}, "ground_state": {"method": "r²SCAN+U", "program": "dft", "energy_above_hull_meV_per_atom": 0, "magnetic_order": "antiferromagnetic"}, "notes_on_the_results": {"notes": ["Relaxing moves O atoms by up to 1.6 Å, so the values are of a face that has rearranged, and may no longer end as it was cut.", "In HSE06 the crystal and the slab may have their open shells in different states, so its band edges are less sure.", "In the slab's middle, the orbitals that have a U started from the crystal's own filling. Near its faces they went on from a thinner slab's, which had started from that too. The free atoms were slightly shaken. Some or all of the outer Co ions ended in another filling than the crystal's. The outer ions' other fillings weren't searched, and one may lie lower.", "Another cut of this face gives 1.04 J/m²."]}, "run_times": {"this_property": ["The learned potential PET-OMat, first guess at the structure, which DFT may not use (18 atoms): 13 s on 4 vCPUs (AMD EPYC).", "The learned potential PET-OMat, screening and relaxations of candidate slabs, 5 runs: from 13 s (at most 96 atoms) to 5.5 min (at most 96 atoms, 7 faces) on 16 vCPUs (AMD EPYC), summing to 17 min.", "r²SCAN+U relaxation in a fixed cell, 11 runs (spin-polarised): from 34 s (18 atoms, 80 k-points, 5 steps) to 6.1 min (162 atoms, 4 k-points, cell with vacuum, 6 steps) on 16 vCPUs (AMD EPYC), summing to 35 min.", "r²SCAN+U single point, 14 runs (spin-polarised): from 20 s (36 atoms, 45 k-points) to 5.8 min (162 atoms, 10 k-points, cell with vacuum) on 16 vCPUs (AMD EPYC), summing to 22 min.", "r²SCAN+U single point (18 atoms, 80 k-points, spin-polarised): 33 s on 4 vCPUs (AMD EPYC).", "r²SCAN+U single point with band energies, 4 runs (spin-polarised, cell with vacuum): from 3.5 min (108 atoms, 10 k-points, bands at 22 k-points) to 12 min (162 atoms, 10 k-points, bands at 14 k-points) on 16 vCPUs (AMD EPYC), summing to 27 min.", "r²SCAN+U single point with band energies, 2 runs (18 atoms, bands at 1 k-point, spin-polarised): 11 s (32 k-points) and 12 s (48 k-points) on 4 vCPUs (AMD EPYC).", "HSE06 single point with band energies (18 atoms, 32 k-points, bands at 1 k-point, spin-polarised): 25 s on 16 vCPUs (AMD EPYC).", "HSE06 single point, unfinished (108 atoms, 3 k-points, spin-polarised, cell with vacuum): 5.0 h on 32 vCPUs (AMD EPYC).", "HSE06 single point, unfinished (72 atoms, 6 k-points, spin-polarised, cell with vacuum): 10 h on 16 vCPUs (AMD EPYC).", "HSE06 single point, 2 runs (72 atoms, 3 k-points, spin-polarised, cell with vacuum): 92 min to 1.8 h each on 16 vCPUs (AMD EPYC).", "Together these used 401 vCPU-hours.", "These runs were for 4 cuts of its faces together."]}}